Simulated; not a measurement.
{"material": "amorphous Ga₂Hf₂O₇ on GaAs", "family": "amorphous insulators on silicon, germanium and other cubic channels", "design": {"channel": "GaAs", "host": "Ga", "guest": "Hf", "share": 0.5, "nitrogen": 0}, "what": "one cell of amorphous Ga₂Hf₂O₇", "formula": "Ga20Hf20O70", "method": "Quenched from the melt with the learned potential PET-MAD, which also gave the vibrations, and relaxed with its cell in r²SCAN (our DFT code). The gap with vibrations is from one snapshot, so its difference from the gap at rest is noisy. A gap is at Γ. It passes over one filled level for every 20 anions, and up to as many empty ones that are spread over fewer than ten atoms. The optical permittivity is from r²SCAN in VASP.", "check_against_measurements": {"summary": "This method failed its check, against internal photoemission from one group on 12 channels and photoemission from seven groups on silicon. Between channels, a change in the insulator's conduction edge over the channel's valence edge was 0.68 eV off (root mean square), where 0.5 was allowed and predicting no change gives 0.70. A change of insulator was 0.69 eV off for electrons, against 0.64, and 0.87 for holes, against 0.92. Without silica, both were about twice as far off as predicting no change. Against internal photoemission, the conduction edges of insulators other than silica lay 0.5 eV too low on silicon, on average, and 0.5 eV too high on germanium. Barriers for holes were 0.7 eV too high on average, and Al₂O₃'s and HfO₂'s on silicon 0.9 to 2.3 eV too high. Nine of the alloy channels weren't compared, SiGe among them. The channel's gap, which the barrier for electrons subtracts, is unchecked, as are the density, the permittivity and the bonds.", "properties": {}}, "caveats": ["By our own rule, a cell is partly crystallised if its cations' strongest Bragg peak is over half a perfect crystal's. Glassy ones have 0.15 to 0.4 of it, and some lie between.", "The hybrid's gaps of these glasses can miss those of real films by about 2 eV either way. Silica's is 9.9 eV against a measured 8.9 (Afanas'ev and Stesmans, 2000)."], "quench_ps": 14.7, "partly_crystallised": false, "density_g_cm3": 7.342, "optical_permittivity_zz": 3.841, "gap_ev": {"r2scan": 3.725, "hse06": 4.812, "dielectric_dependent_pbe0": 5.654, "dielectric_dependent_pbe0_with_vibrations": 5.465}, "cations": {"Ga": {"anions_around": 4.25, "median_bond_angstrom": 1.866}, "Hf": {"anions_around": 6.5, "median_bond_angstrom": 2.118}}, "largest_force_left_ev_angstrom": 0.029, "structure_from_learned_potential": {"lattice_angstrom": [[11.137, 0.0, 0.0], [0.0, 11.137, 0.0], [0.0, 0.0, 11.137]], "sites_fractional": [["Ga", 0.7703, 0.9837, 0.5954], ["O", 0.4082, 0.1975, 0.8435], ["O", 0.8187, 0.0509, 0.4503], ["Ga", 0.3744, 0.9161, 0.8234], ["O", 0.8882, 0.3488, 0.4229], ["O", 0.9249, 0.5713, 0.2871], ["O", 0.791, 0.8192, 0.6171], ["Hf", 0.474, 0.4097, 0.4467], ["O", 0.7683, 0.6779, 0.8515], ["O", 0.2628, 0.9982, 0.9125], ["O", 0.2015, 0.588, 0.275], ["O", 0.5432, 0.7778, 0.6434], ["O", 0.6633, 0.4062, 0.4513], ["O", 0.8297, 0.1279, 0.0072], ["Hf", 0.2059, 0.1397, 0.5187], ["Ga", 0.4176, 0.2132, 0.0073], ["Hf", 0.5738, 0.6215, 0.1935], ["O", 0.6168, 0.0435, 0.596], ["Ga", 0.1511, 0.9733, 0.2898], ["Hf", 0.1957, 0.4388, 0.6552], ["O", 0.6874, 0.9221, 0.9374], ["Ga", 0.6901, 0.0422, 0.0412], ["Ga", 0.8476, 0.9761, 0.3021], ["O", 0.2193, 0.7456, 0.9376], ["Hf", 0.1413, 0.9061, 0.0189], ["O", 0.0295, 0.2117, 0.8481], ["O", 0.5021, 0.7851, 0.2258], ["O", 0.7679, 0.2895, 0.2191], ["O", 0.0242, 0.9316, 0.8972], ["Hf", 0.8987, 0.6941, 0.6944], ["Hf", 0.1759, 0.2114, 0.152], ["O", 0.1769, 0.7411, 0.4308], ["O", 0.4575, 0.5467, 0.3171], ["O", 0.941, 0.5366, 0.004], ["Ga", 0.8866, 0.2137, 0.1344], ["Ga", 0.2635, 0.4951, 0.1516], ["O", 0.3659, 0.2483, 0.4543], ["Hf", 0.3968, 0.6507, 0.6316], ["O", 0.248, 0.8589, 0.2213], ["O", 0.3539, 0.1288, 0.136], ["O", 0.0246, 0.6738, 0.8285], ["Hf", 0.7675, 0.5356, 0.9681], ["Ga", 0.9608, 0.3607, 0.5808], ["O", 0.9759, 0.6541, 0.5428], ["O", 0.2164, 0.6151, 0.676], ["Ga", 0.0692, 0.6432, 0.9898], ["Ga", 0.9157, 0.1825, 0.4191], ["Hf", 0.3247, 0.7189, 0.3073], ["Hf", 0.5346, 0.1629, 0.714], ["O", 0.7081, 0.9815, 0.2045], ["Ga", 0.1579, 0.8705, 0.5295], ["O", 0.6807, 0.4706, 0.144], ["O", 0.2316, 0.2404, 0.99], ["Hf", 0.0651, 0.5932, 0.4062], ["Hf", 0.6652, 0.6997, 0.5233], ["Ga", 0.5864, 0.9094, 0.2898], ["O", 0.2192, 0.1299, 0.3247], ["Hf", 0.4756, 0.9219, 0.5432], ["O", 0.8162, 0.3061, 0.6627], ["O", 0.0595, 0.8398, 0.6648], ["O", 0.0302, 0.7621, 0.0947], ["O", 0.1548, 0.0629, 0.6888], ["O", 0.635, 0.8585, 0.4388], ["O", 0.4042, 0.7531, 0.47], ["O", 0.1049, 0.0339, 0.138], ["O", 0.521, 0.3026, 0.285], ["O", 0.4797, 0.372, 0.0277], ["O", 0.6498, 0.4545, 0.8265], ["O", 0.2955, 0.9732, 0.513], ["O", 0.873, 0.0513, 0.7111], ["O", 0.9362, 0.1195, 0.2657], ["O", 0.2535, 0.2593, 0.6462], ["Hf", 0.2185, 0.1886, 0.8135], ["O", 0.6871, 0.6221, 0.3473], ["O", 0.2683, 0.3481, 0.2189], ["Hf", 0.7781, 0.4527, 0.3198], ["Hf", 0.8406, 0.2044, 0.8274], ["O", 0.551, 0.5586, 0.5739], ["O", 0.5331, 0.3184, 0.6235], ["O", 0.8491, 0.3633, 0.9154], ["O", 0.1642, 0.5078, 0.0187], ["O", 0.775, 0.58, 0.6199], ["O", 0.3427, 0.4899, 0.5472], ["O", 0.579, 0.1639, 0.0696], ["O", 0.5785, 0.6175, 0.9938], ["O", 0.0219, 0.2983, 0.0957], ["O", 0.4693, 0.8134, 0.9161], ["O", 0.0342, 0.2097, 0.53], ["Ga", 0.6428, 0.7699, 0.9258], ["Ga", 0.1644, 0.7416, 0.7672], ["O", 0.4054, 0.5778, 0.8243], ["O", 0.377, 0.6187, 0.1132], ["O", 0.7551, 0.6848, 0.1066], ["O", 0.078, 0.9851, 0.4374], ["Ga", 0.5083, 0.4789, 0.9052], ["O", 0.4829, 0.0147, 0.3655], ["Ga", 0.6121, 0.3115, 0.1446], ["Ga", 0.8944, 0.7162, 0.1889], ["Hf", 0.6794, 0.4256, 0.6455], ["Ga", 0.021, 0.9878, 0.7454], ["O", 0.2015, 0.3783, 0.8247], ["O", 0.3098, 0.8085, 0.7122], ["O", 0.0144, 0.439, 0.7182], ["O", 0.6661, 0.1716, 0.8229], ["Ga", 0.3758, 0.682, 0.9577], ["O", 0.0975, 0.4427, 0.4967], ["O", 0.9138, 0.8323, 0.3009], ["Hf", 0.0429, 0.3863, 0.9243], ["Hf", 0.409, 0.1642, 0.3031], ["O", 0.4323, 0.011, 0.7043]]}, "structure_after_r2scan": {"lattice_angstrom": [[11.348, 0.234, 0.119], [0.234, 11.059, 0.131], [0.119, 0.131, 10.973]], "sites_fractional": [["Ga", 0.7751, 0.9655, 0.6149], ["O", 0.4034, 0.2026, 0.8448], ["O", 0.83, 0.0333, 0.4689], ["Ga", 0.3733, 0.9183, 0.8251], ["O", 0.887, 0.331, 0.4143], ["O", 0.9172, 0.5661, 0.2805], ["O", 0.7859, 0.7984, 0.6227], ["Hf", 0.4753, 0.4058, 0.4483], ["O", 0.7665, 0.6681, 0.8463], ["O", 0.2626, 0.0, 0.9186], ["O", 0.2015, 0.5973, 0.2757], ["O", 0.5398, 0.774, 0.6431], ["O", 0.6609, 0.3979, 0.446], ["O", 0.8321, 0.1214, 0.0101], ["Hf", 0.2145, 0.1473, 0.5209], ["Ga", 0.4443, 0.207, 0.0026], ["Hf", 0.5721, 0.6202, 0.1942], ["O", 0.6224, 0.0306, 0.6067], ["Ga", 0.1616, 0.9809, 0.2905], ["Hf", 0.1817, 0.4549, 0.6368], ["O", 0.6798, 0.9225, 0.9323], ["Ga", 0.7012, 0.0315, 0.0442], ["Ga", 0.8452, 0.9579, 0.3191], ["O", 0.2162, 0.7446, 0.9416], ["Hf", 0.1455, 0.9085, 0.0264], ["O", 0.0225, 0.2138, 0.8448], ["O", 0.5, 0.7867, 0.2216], ["O", 0.7648, 0.2795, 0.219], ["O", 0.0292, 0.9404, 0.9069], ["Hf", 0.9041, 0.6552, 0.6927], ["Hf", 0.1769, 0.221, 0.1543], ["O", 0.1777, 0.7562, 0.4225], ["O", 0.4545, 0.5513, 0.3205], ["O", 0.9361, 0.5395, 0.0049], ["Ga", 0.887, 0.1969, 0.1428], ["Ga", 0.2614, 0.5002, 0.1536], ["O", 0.3717, 0.2449, 0.4539], ["Hf", 0.3967, 0.6493, 0.6341], ["O", 0.2501, 0.8623, 0.2108], ["O", 0.3517, 0.1427, 0.1225], ["O", 0.0259, 0.6781, 0.8274], ["Hf", 0.7666, 0.528, 0.9684], ["Ga", 0.9556, 0.3705, 0.563], ["O", 0.9842, 0.6832, 0.5391], ["O", 0.2162, 0.6234, 0.672], ["Ga", 0.0632, 0.6448, 0.9901], ["Ga", 0.9307, 0.1589, 0.4313], ["Hf", 0.3261, 0.7192, 0.3086], ["Hf", 0.5391, 0.1569, 0.7164], ["O", 0.7176, 0.9646, 0.2074], ["Ga", 0.1645, 0.8786, 0.5301], ["O", 0.6846, 0.4691, 0.1451], ["O", 0.1977, 0.262, 0.9845], ["Hf", 0.0518, 0.6237, 0.3889], ["Hf", 0.6658, 0.6948, 0.5249], ["Ga", 0.5855, 0.9052, 0.2844], ["O", 0.2287, 0.1337, 0.3241], ["Hf", 0.4773, 0.9211, 0.5433], ["O", 0.8239, 0.3042, 0.6619], ["O", 0.0757, 0.8565, 0.6688], ["O", 0.0222, 0.7623, 0.0986], ["O", 0.1601, 0.0753, 0.6939], ["O", 0.6332, 0.8545, 0.4359], ["O", 0.4015, 0.7556, 0.4712], ["O", 0.1106, 0.0461, 0.1403], ["O", 0.5195, 0.307, 0.2818], ["O", 0.4979, 0.3647, 0.0232], ["O", 0.6551, 0.451, 0.8212], ["O", 0.2988, 0.9758, 0.5128], ["O", 0.8743, 0.0458, 0.7206], ["O", 0.9286, 0.0975, 0.2735], ["O", 0.2501, 0.2749, 0.642], ["Hf", 0.2146, 0.2037, 0.8113], ["O", 0.6827, 0.6175, 0.3438], ["O", 0.2719, 0.3505, 0.2218], ["Hf", 0.7794, 0.4442, 0.3164], ["Hf", 0.8416, 0.2043, 0.8278], ["O", 0.5516, 0.5538, 0.5784], ["O", 0.5359, 0.3114, 0.622], ["O", 0.8492, 0.3606, 0.9247], ["O", 0.1552, 0.5059, 0.0287], ["O", 0.7809, 0.5603, 0.5952], ["O", 0.3429, 0.4908, 0.5476], ["O", 0.5842, 0.1508, 0.0837], ["O", 0.5808, 0.612, 0.9921], ["O", 0.0109, 0.2963, 0.1188], ["O", 0.4704, 0.8133, 0.919], ["O", 0.0432, 0.2193, 0.5297], ["Ga", 0.6468, 0.7666, 0.9303], ["Ga", 0.164, 0.7482, 0.7699], ["O", 0.4056, 0.5764, 0.8262], ["O", 0.3772, 0.6157, 0.1111], ["O", 0.7447, 0.6933, 0.0992], ["O", 0.0829, 0.9992, 0.4376], ["Ga", 0.5166, 0.4812, 0.9028], ["O", 0.4846, 0.0175, 0.359], ["Ga", 0.6185, 0.3077, 0.1449], ["Ga", 0.8821, 0.7133, 0.1816], ["Hf", 0.6796, 0.4166, 0.6397], ["Ga", 0.0289, 0.9971, 0.7522], ["O", 0.1668, 0.3935, 0.8104], ["O", 0.3147, 0.8066, 0.7207], ["O", 0.9881, 0.4766, 0.6883], ["O", 0.6662, 0.1755, 0.8254], ["Ga", 0.3745, 0.6858, 0.9556], ["O", 0.0872, 0.4642, 0.477], ["O", 0.9081, 0.8074, 0.3132], ["Hf", 0.0379, 0.3801, 0.9455], ["Hf", 0.4108, 0.1709, 0.2937], ["O", 0.428, 0.0163, 0.7026]]}, "run_times": ["r²SCAN and HSE06 on the channel's crystal in our DFT code (8 atoms): 46 s on 16 vCPUs (Intel Xeon).", "melt, quench and vibrations of the glass with PET-MAD, 6 runs (110 atoms): 1,076 to 1,685 s each on 4 vCPUs (Intel Xeon).", "r²SCAN relaxation of the glass in our DFT code, 6 runs (110 atoms): 216 to 539 s each on 16 vCPUs (AMD EPYC).", "levels of the glass in our DFT code, once with HSE06 and twice with dielectric-dependent PBE0, 6 runs (110 atoms): 463 to 854 s each on 16 vCPUs (AMD EPYC, Intel Xeon).", "melt and quench of the insulator on the channel with PET-MAD, 10 runs (243 atoms): 553 to 1,423 s each on 16 vCPUs (AMD EPYC, Intel Xeon).", "r²SCAN relaxation of the stack in our DFT code, 10 runs (243 atoms): 373 to 686 s each on 16 vCPUs (AMD EPYC, Intel Xeon)."]}